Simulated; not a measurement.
{"formula": "PTeO5", "space_group": "Pnma", "property": "band gap", "method": {"name": "HSE06, without phonons or spin–orbit coupling, but for the values that name the coupling", "program": "dft", "known_error": "In our tests HSE06 closed several narrow gaps, of up to 0.3 eV, and an optical one of 0.75 eV. A zero can also be false where the real crystal has a lower symmetry."}, "notes": ["The calculation keeps the crystal's symmetry, so it could miss a gap that needs orbitals or charges to order, or atoms to pair."], "caution": "The crystal's structure or ground state is in some doubt; see the notes after the results.", "structure": {"cell": {"a": 7.498, "b": 6.55, "c": 7.416}, "sites": [["P", "4c", 0.1276, 0.25, 0.1327], ["Te", "4c", 0.371, 0.25, 0.749], ["O", "4c", 0.1204, 0.25, 0.6756], ["O", "4c", 0.2964, 0.25, 0.0136], ["O", "4c", 0.4543, 0.25, 0.479], ["O", "8d", 0.1305, 0.0645, 0.259]], "relaxed_in": "r²SCAN", "starting_structure": "a calculated one from the Materials Project"}, "values": {"band_gap_eV": 0.0, "band_gap_with_spin_orbit_eV": 0.0}, "ground_state": {"method": "r²SCAN", "program": "dft", "energy_above_hull_meV_per_atom": 67, "band_gap_eV": 0.0, "band_gap_with_spin_orbit_eV": 0.0, "magnetic_order": "none"}, "notes_on_the_results": {"notes": ["When HSE06 is made self-consistent with spin–orbit coupling, there is still no gap.", "The remaining notes are on the crystal's structure and ground state.", "The ground state's Fermi level lies about 2.2 eV below a gap of about 1.6 eV, with 4 holes between them for every 28 atoms.", "By the formula's charges, its Te has a partly filled s shell, so in the real crystal those ions may split into two valences and open a gap. In our tests BaBiO₃, SrBiO₃ and BiO₂ were metals with one Bi site, but had gaps in lower forms with two."]}, "run_times": {"this_property": ["HSE06 single point with band energies (28 atoms, 54 k-points, bands at 4 k-points): 6.6 min on 16 vCPUs (AMD EPYC).", "r²SCAN+SOC single point with band energies (28 atoms, 96 k-points, with a search for the band edges over many further k-points): 41 s on 16 vCPUs (AMD EPYC).", "HSE06+SOC single point with band energies (28 atoms, 54 k-points, bands at 2 k-points): 1.7 h on 16 vCPUs (AMD EPYC).", "Together these used 30 vCPU-hours."]}}